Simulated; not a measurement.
{"formula": "V4Cr3Ru2", "space_group": "P-3m1", "property": "plasma frequency and Fermi velocity", "method": {"name": "r²SCAN", "program": "The DFT code and BoltzTraP2 26.3.1", "known_error": "In our tests on 28 metals, its plasma frequencies missed the measured ones by 13% in the median and were mostly too high, most of all in the magnets Fe and FeSn, at 1.7 and 2.6 times the measured."}, "notes": ["BoltzTraP2 interpolated the bands from 2002 irreducible k-points. The sums over the Fermi surface are at 300 K, without spin–orbit coupling. The plasma frequency is Drude's, unscreened. All electrons are taken to have one mean free path λ, which isn't calculated. Correlations that make electrons heavier are left out.", "These are the figures of the magnetic order that is given, and can change much with that order.", "The remaining notes are on the crystal's structure and ground state.", "r²SCAN puts the magnetic metals Cr, Fe and Co too low in energy beside many of their compounds, so one that has been made can seem unstable, most of all where that element is among its competing phases.", "r²SCAN can give a metal moments that are too large, or that the real one lacks, and can choose the wrong order."], "values": {"plasma_frequency_eV": 2.9, "rms_fermi_velocity_1e5_m_per_s": 3.65, "resistivity_times_mean_free_path_1e-16_ohm_m2": 23.9, "lowest_plasma_frequency_eV": 2.48, "highest_plasma_frequency_eV": 3.09, "resistivity_times_mean_free_path_along_best_axis_1e-16_ohm_m2": 21.1, "resistivity_times_mean_free_path_along_worst_axis_1e-16_ohm_m2": 32.5}, "structure": {"cell": {"a": 4.197, "c": 7.783}, "sites": [["V", "2c", 0, 0, 0.3343], ["V", "2d", "1/3", "2/3", 0.1098], ["Cr", "1a", 0, 0, 0], ["Cr", "2d", "1/3", "2/3", 0.4432], ["Ru", "2d", "1/3", "2/3", 0.7811]], "relaxed_in": "r²SCAN", "starting_structure": "a calculated one from the Alexandria database"}, "ground_state": {"method": "r²SCAN", "program": "dft", "energy_above_hull_meV_per_atom": 49, "magnetic_order": "antiferromagnetic"}, "notes_on_the_results": {"notes": ["The plasma frequency is 3.09 eV in the ab plane and 2.48 along c, with a root mean square of 2.90. On their own k-mesh, these sums have 0.32 states per eV and atom at the Fermi level.", "The resistivity times λ is 21.1 × 10⁻¹⁶ Ω m² in the ab plane and 32.5 along c, with a harmonic mean of 23.9."]}, "run_times": {"this_property": ["r²SCAN single point with band energies, 16 runs (18 atoms, 576 k-points, spin-polarised): from 36 s (bands at 266 k-points) to 3.6 min (bands at 320 k-points) on 16 vCPUs, summing to 23 min.", "BoltzTraP2, band interpolation and Boltzmann transport, 5 runs (18 atoms, 18 bands): from 4 s (42 irreducible k-points) to 26 s (2,002 irreducible k-points) on 4 vCPUs (Intel Xeon), summing to 49 s.", "Together these used 6.1 vCPU-hours."]}}